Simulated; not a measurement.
{"formula": "Y6CoGa2", "space_group": "P-62m", "property": "Bader charges", "method": {"name": "r²SCAN, with Bader's analysis of the density", "program": "our DFT code", "known_error": "In our tests on over 100 crystals, our DFT code's and VASP's mean charges of an element differed by 0.01 e in the median, and by about 0.3 e at most, in perchlorates, where our DFT code's match a calculation with all the electrons."}, "notes": ["Sites are numbered by element in the order of the structure's list, and are given only where an element's atoms differ by 0.05 e or more.", "A Bader charge is not an oxidation state: in a salt it's usually smaller, and in an alloy it also counts how the atoms share the space.", "Our own script averages the atoms' charges, and gives any maximum of the density on a bond between two like atoms of a non-metal or metalloid to those atoms.", "The remaining notes are on the crystal's structure and ground state.", "r²SCAN puts the magnetic metals Cr, Fe and Co too low in energy beside many of their compounds, so one that has been made can seem unstable, most of all where that element is among its competing phases.", "r²SCAN can give a metal moments that are too large, or that the real one lacks, and can choose the wrong order."], "caution": "Some of these results are doubtful; see the notes after them.", "structure": {"cell": {"a": 8.356, "c": 3.83}, "sites": [["Y", "3f", 0.41, 0, 0], ["Y", "3g", 0.7593, 0, 0.5], ["Co", "1a", 0, 0, 0], ["Ga", "2d", "1/3", "2/3", 0.5]], "relaxed_in": "r²SCAN", "starting_structure": "a calculated one from the Alexandria database"}, "values": {"mean_charges_e": null}, "ground_state": {"method": "r²SCAN", "program": "our DFT code", "energy_above_hull_meV_per_atom": 70, "magnetic_order": "ferrimagnetic"}, "notes_on_the_results": {"notes": ["A run for this analysis departs from the ground state's: the energy differs by over 25 meV per atom and a moment differs by 0.37 μB. So one of the two isn't converged, or they are in different states. For that reason its figures, which follow, don't count as the crystal's values.", "Bader charges, in e, as each element's mean: Y +1.22, Co −2.86 and Ga −2.24.", "Where an element's atoms differ, their charges by site are: Y1 +1.29 and Y2 +1.15.", "The atoms' regions have mean volumes, in Å³, of: Y 20.3, Co 34.3 and Ga 37.6.", "The remaining notes are on the crystal's structure and ground state.", "The search of magnetic orders also led to another form, with space group Pmc2_1 and 25.87 Å³ per atom, which is 3 meV per atom lower."]}, "run_times": {"this_property": ["Our DFT code, r²SCAN single point with Bader charges, 2 runs (9 atoms, 468 k-points, spin-polarised): 5.2 to 5.3 min each on 4 vCPUs (Intel Xeon)."]}}